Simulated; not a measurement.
{"formula": "TiSn4O10", "space_group": "P-1", "property": "surface energy and band edges", "of": {"face": "(-1 1 2)", "termination": "5 O, with Ti2Sn8O10 at 1.32 Å beneath it as cut"}, "method": {"name": "r²SCAN on a slab, with HSE06 for the band edges that are marked so", "program": "dft", "known_error": "In our tests on ten faces, ionisation energies were on average 0.4 eV off in HSE06 and 0.8 in r²SCAN, and up to 1.1 and 1.7 too low (MgO), and seven faces' affinities 0.3 and 0.4 eV off on average, and up to 0.9 and 1.2; the surface energy is untested."}, "notes": ["The band edges are the crystal's own, and leave out the face's states in the gap.", "The cut breaks 5.7 Sn–O (2.03 to 2.04 Å) and 3.8 Ti–O (1.99 to 2.00 Å) bonds per nm², for the two new faces together.", "The slab is bare and stoichiometric. A learned potential (PET-OMat) chose its cut and starting positions, from which r²SCAN relaxed it, with its middle held. A reconstruction may have been missed.", "The values leave out spin–orbit coupling.", "The remaining notes are on the crystal's structure and ground state.", "The gap in r²SCAN is typically 20 to 30% too narrow, by our tests."], "caution": "Some of these results are doubtful; see the notes after them.", "values": {"surface_energy_J_per_m2": 1.29, "ionisation_energy_eV": 8.13, "electron_affinity_eV": 5.52, "ionisation_energy_hse06_eV": 9.0, "electron_affinity_hse06_eV": 5.3, "gap_at_face_eV": 1.56, "filled_surface_states_above_valence_top_eV": 0.31, "empty_surface_states_below_conduction_bottom_eV": 0.74, "tensile_surface_stress_averaged_over_directions_N_per_m": 0.8, "outer_atoms_move_out_from_slab_middle_A": {"O": 0.04}}, "structure": {"cell": {"a": 4.732, "b": 5.679, "c": 13.373, "alpha": 78.88, "beta": 89.95, "gamma": 89.94}, "sites": [["Ti", "2i", 0, 0.3982, 0.8014], ["Sn", "1a", 0, 0, 0], ["Sn", "1e", 0.5, 0.5, 0], ["Sn", "2i", 0, 0.7963, 0.6016], ["Sn", "2i", 0.4977, 0.3003, 0.6025], ["Sn", "2i", 0.4998, 0.1015, 0.1995], ["O", "2i", 0.1895, 0.3236, 0.9343], ["O", "2i", 0.1914, 0.5253, 0.3325], ["O", "2i", 0.1911, 0.7026, 0.7435], ["O", "2i", 0.1907, 0.9063, 0.142], ["O", "2i", 0.1909, 0.1184, 0.5399], ["O", "2i", 0.2937, 0.2161, 0.7413], ["O", "2i", 0.2939, 0.4177, 0.1385], ["O", "2i", 0.3067, 0.6175, 0.5387], ["O", "2i", 0.3121, 0.0229, 0.3395], ["O", "2i", 0.3115, 0.8219, 0.9409]], "relaxed_in": "r²SCAN", "starting_structure": "a calculated one from the Materials Project", "slab": {"atoms": 180, "thickness_A": 20.0, "surface_cell": {"a": 7.4, "b": 14.29, "gamma": 87.4}}}, "ground_state": {"method": "r²SCAN", "program": "dft", "energy_above_hull_meV_per_atom": 21, "magnetic_order": "none"}, "notes_on_the_results": {"notes": ["The surface stress isn't converged with thickness: a thinner slab gives 1.5 N/m."]}, "run_times": {"this_property": ["The learned potential PET-OMat, first guess at the structure, which DFT may not use (30 atoms): 10 s on 4 vCPUs (AMD EPYC).", "The learned potential PET-OMat, screening and relaxations of candidate slabs, 3 runs (at most 128 atoms): from 2.1 min (1 face) to 14 min (16 faces) on 16 vCPUs (AMD EPYC), summing to 19 min.", "r²SCAN relaxation in a fixed cell, 6 runs (cell with vacuum): from 64 s (90 atoms, 8 k-points, 6 steps) to 2.8 min (180 atoms, 6 k-points, 7 steps) on 16 vCPUs (AMD EPYC), summing to 13 min.", "r²SCAN single point, 13 runs: from 12 s (30 atoms, 60 k-points) to 2.2 min (150 atoms, 10 k-points, cell with vacuum) on 16 vCPUs (AMD EPYC), summing to 12 min.", "r²SCAN single point with band energies, 4 runs: from 8 s (30 atoms, 32 k-points, bands at 1 k-point) to 5.8 min (150 atoms, 10 k-points, bands at 22 k-points, cell with vacuum) on 16 vCPUs (AMD EPYC), summing to 14 min.", "r²SCAN single point with band energies (30 atoms, 24 k-points, bands at 1 k-point): 15 s on 4 vCPUs (AMD EPYC).", "HSE06 single point (30 atoms, 32 k-points): 34 s on 16 vCPUs (AMD EPYC).", "HSE06 single point, 3 runs (cell with vacuum): from 2.2 min (120 atoms, 2 k-points) to 2.5 min (90 atoms, 3 k-points) on 16 vCPUs (AMD EPYC), summing to 7.0 min.", "Together these used 17 vCPU-hours.", "These runs were for 3 cuts of its faces together."]}}